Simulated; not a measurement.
{"formula": "CsSbS2", "space_group": "P2_1/c", "property": "the gap in a hybrid whose share of exact exchange follows the crystal's screening", "method": {"name": "a dielectric-dependent hybrid, starting from the crystal as relaxed in r²SCAN+rVV10", "program": "dft", "run_in": "DD-r²SCANH with spin–orbit coupling", "in_general": "DD-r²SCANH is r²SCAN with a share 1/ε∞ of exact exchange at every range. Elements beyond Ni bring spin–orbit coupling, except beside some lanthanides. Zero-point motion, narrowing wide gaps by up to 1 eV, is omitted. Allowing for both, over 39 solids (Riemelmoser et al., 2026, Nat. Commun. 17, 8323) its mean error was 0.1 eV for gaps under 4.5 eV and 0.4 above. HSE06 rivals it only below 2 eV. The DFT code gives the permittivity and the levels, and our own scripts find the band edges among them.", "caveats": ["This hybrid has no fitted number, but its authors chose r²SCAN as its base by agreement with measured band gaps, and this crystal may have been among those compared."]}, "values": {"band_gap_by_DD-r²SCANH_in_eV": 3.17, "excess_of_the_least_direct_gap_over_the_band_gap_by_DD-r²SCANH_in_eV": 0.15, "electronic_permittivity_by_r²SCAN": 5.21}, "structure": {"cell": {"a": 7.539, "b": 9.802, "c": 7.121, "beta": 102.32}, "sites": [["Cs", "4e", 0.1564, 0.0688, 0.2896], ["Sb", "4e", 0.4059, 0.6675, 0.3617], ["S", "4e", 0.1849, 0.7452, 0.547], ["S", "4e", 0.3174, 0.0655, 0.8019]], "relaxed_in": "r²SCAN+rVV10", "starting_structure": "a measured one from the Crystallography Open Database"}, "notes_on_the_results": {"notes": ["The DFT code calculated the crystal as relaxed in r²SCAN+rVV10, with no atom moved, in the dielectric-dependent hybrid DD-r²SCANH, which here is r²SCAN with 19.2% exact exchange at every range.", "That share is the inverse of the electronic permittivity, which by perturbation theory in r²SCAN is 5.21, the mean of the principal values 4.11, 5.48 and 6.03.", "Band gap in DD-r²SCANH, with spin–orbit coupling: 3.17 eV, indirect, from a point near k = (0.04, 0, 0.38) to a point near k = (0.29, 0, 0). The least direct gap is 3.32 eV, at a point near k = (0.26, 0.27, 0.04). Without the coupling the band gap is 3.20 eV. The change that the coupling makes was found on a coarser k-mesh. Here k is in the reciprocal axes of the conventional cell."]}, "run_times": {"this_calculation": ["r²SCAN DFPT permittivity and Born charges with their ground state (16 atoms, 36 k-points, further k-points of its own for the field's response): 23 s on 16 vCPUs (Intel Xeon).", "r²SCAN-based global hybrid single point with band energies, 2 runs (16 atoms): 1.9 min (8 k-points, bands at 8 k-points) and 3.2 min (20 k-points, bands at 10 k-points) on 16 vCPUs (AMD EPYC).", "r²SCAN+SOC single point with band energies (16 atoms, 12 k-points, with a search for the band edges over many further k-points): 21 s on 16 vCPUs (Intel Xeon).", "r²SCAN-based global hybrid+SOC single point with band energies (16 atoms, 8 k-points, bands at 5 k-points): 8.2 min on 32 vCPUs (Intel Xeon).", "Together these used 6.0 vCPU-hours."]}}